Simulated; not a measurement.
{"formula": "Sr4Pt2Ga3", "space_group": "C2/m", "property": "optical response and colour of a metal", "method": {"name": "r²SCAN", "program": "dft", "known_error": "In our tests on 21 metals, its reflectance near 633 nm missed the measured one by 4 percentage points in the median, but by 19 to 28 in copper, TiN and AuAl₂, and in an earlier test by 38 in VN."}, "notes": ["The spectrum is that of independent particles, without local fields or spin–orbit coupling. The free electrons' damping isn't calculated, but taken as 0.1 eV. The transitions between bands are smeared by 0.1 eV, and their lifetimes, which would smooth peaks and dips, are left out.", "A reflectance is a flat surface's at normal incidence, and the colour is that of its mirror reflection in daylight. They and ε are means over polarisations. The film is free-standing and has that mean ε, and the sunlight is AM1.5G. The sphere is far smaller than the wavelength, and a value for a range is a mean over photon energy.", "The lowest plasmon is taken as the first energy at which ε₁ rises through zero with an ε₂ under 2, or under 5 if that zero is sharp. The strongest peak of energy loss can lie far higher. Over 8 eV ε₁ often grazes zero, so the plasmon can be many eV wide, and another zero could have counted. Its energy hasn't been tested against measurement."], "values": {"unscreened_plasma_energy_of_free_electrons_eV": 2.95, "least_unscreened_plasma_energy_over_polarisations_eV": 2.27, "polarisation_of_plasmon_and_onset": "in the direction in which the crystal conducts best", "lowest_plasmon_eV": 11.13, "interband_onset_eV": null, "reflectance_percent": {"450 nm": 47, "550 nm": 56, "633 nm": 62, "650 nm": 62}, "permittivity_at_633_nm": {"ε1": -8.0, "ε2": 13}, "interband_ε2": {"0.5 eV": 61, "0.75 eV": 49, "1 eV": 35, "1.25 eV": 22, "1.5 eV": 19, "2 eV": 12, "3 eV": 5.7, "5 eV": 4.8}, "plasmonic_quality_−ε1/ε2_at_633_nm": 0.63, "colour_CIELAB": {"L*": 80, "a*": 1, "b*": 10, "C*": 10}, "sunlight_absorbed_by_an_opaque_piece_percent": 41, "daylight_through_a_10_nm_film_percent": 40, "width_of_hyperbolic_range_eV": 0.0, "absorption_of_a_small_sphere_in_water_um2_per_um3": {"400 to 700 nm": 31, "700 to 1350 nm": 5.8}, "mean_interband_ε2_from_800_to_2500_nm": 36}, "structure": {"cell": {"a": 16.712, "b": 4.099, "c": 7.511, "beta": 108.54}, "sites": [["Sr", "4i", 0.2321, 0, 0.1893], ["Sr", "4i", 0.4236, 0, 0.6185], ["Pt", "4i", 0.4094, 0, 0.0488], ["Ga", "2a", 0, 0, 0], ["Ga", "4i", 0.0991, 0, 0.7511]], "relaxed_in": "r²SCAN", "starting_structure": "a calculated one from the Alexandria database"}, "ground_state": {"method": "r²SCAN", "program": "dft", "energy_above_hull_meV_per_atom": 89, "magnetic_order": "none"}, "notes_on_the_results": {"notes": ["The free electrons' plasma energy is 2.95 eV (3.8 along b, 2.6 at 32° from a and 2.3 at 50° from c). The plasmon is given for light polarised in the direction in which the crystal conducts best. With the transitions between bands, the lowest plasmon lies at 11.13 eV, where that polarisation's ε₁ rises through zero and ε₂, with the free electrons' part, is 0.71.", "For light polarised in the direction in which the crystal conducts best, the ε₂ of the transitions between bands is already over 1 at 0.3 eV, the lowest energy that is looked at, so no onset is given. A clear window, in which it stays under 1 just above the plasmon, is looked for only where the plasmon lies under 5 eV.", "At 633 nm, by axis, ε is −11 + 11i along b, −7.2 + 16i at 5° from a and −5.2 + 11i nearly perpendicular to the ab plane. Depending on the polarisation, the reflectance runs from 56 to 70%, a contrast of 14 points.", "The absorption of a small sphere of it in water has no strong, clear peak between 0.5 and 5 eV, but rises to 99 μm² per μm³ by 5 eV. The sphere's plasmon needs ε₁ near −3.5 and a small ε₂.", "From 2.94 eV to 4.82 eV, ε₁ is negative for one polarisation and positive for another, and that is the widest of several such stretches. But to count as hyperbolic it has to be larger in size than ε₂ in both, and no such range is 0.05 eV wide. Within that stretch it comes nearest at 3.41 eV, where ε is −2.2 + 6.0i along b and 1.6 + 4.2i at 51° from c."]}, "run_times": {"this_property": ["r²SCAN single point with independent-particle optics (9 atoms, 288 k-points, 156 bands, k·p interpolation between the k-points): 51 s on 16 vCPUs (AMD EPYC)."]}}